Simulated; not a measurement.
{"formula": "Ni4Rh4Pt", "space_group": "I4/mmm", "property": "relaxed structure and formation energy", "method": {"name": "r²SCAN", "program": "dft", "known_error": "On magnetic metals in our tests, it missed measured formation enthalpies by 0.08 eV per atom and volumes by 2% on average. Its competing phases and elements may have used any of our builds. Put on one zero, their energies agreed within 0.13 meV per atom in nine of ten, but about one magnetic run in fifty ended in another state."}, "notes": ["A learned potential took the relaxation's first steps, and DFT finished it. No distortion of lower symmetry was looked for, except any that an order of spins or orbitals brings, so the crystal may be unstable against one.", "The values with spin–orbit coupling rest on a further run, with no atom moved and the spins started along c. All the others leave it out.", "The hull is built from a list of measured and predicted phases of these elements, in the same method. Most of those were relaxed by a learned potential and then loosely by DFT, which in a few left the potential's cell as it was.", "In our tests the cohesive energies of 22 transition metals missed by 0.4 eV per atom on average, and a compound carries its elements' errors in proportion.", "The states at the Fermi level are averaged over about 0.1 eV.", "The formation energy is relative to ferromagnetic fcc Ni, fcc Rh and fcc Pt.", "Our list of phases has no other structure of this formula, so none was compared.", "The magnetic orders were compared without spin–orbit coupling, which is strong on Rh, and can change which is lowest.", "r²SCAN can give a metal moments that are too large, or that the real one lacks, and can choose the wrong order."], "structure": {"cell": {"a": 7.916, "c": 3.677}, "sites": [["Ni", "8h", 0.3306, 0.3306, 0], ["Rh", "8i", 0.3319, 0, 0], ["Pt", "2a", 0, 0, 0]], "relaxed_in": "r²SCAN", "before_relaxation": {"source": "a calculated one from the Alexandria database", "space_group": "I4/mmm", "cell": {"a": 7.99, "c": 3.705}, "sites": [["Ni", "8h", 0.331, 0.331, 0], ["Rh", "8i", 0.3315, 0, 0], ["Pt", "2a", 0, 0, 0]]}}, "values": {"formation_energy_eV_per_atom": -0.003, "energy_above_hull_meV_per_atom": 37, "cohesive_energy_eV_per_atom": 5.12, "band_gap_eV": 0.0, "states_at_fermi_level_per_eV_per_atom": 0.79, "unenhanced_sommerfeld_coefficient_mJ_per_K2_per_mol_of_atoms": 1.87, "density_g_per_cm3": 12.13, "volume_Å3_per_atom": 12.8, "magnetic_order": "ferromagnetic", "kind_of_order_is_decided_in_this_method": true, "net_moment_μB_per_formula_unit": 7.79, "formation_energy_with_spin_orbit_eV_per_atom": -0.003, "band_gap_with_spin_orbit_eV": 0.0, "states_at_fermi_level_with_spin_orbit_per_eV_per_atom": 0.84, "dimensions_of_bonding": 3, "is_polar": false, "nearest_neighbours_Å": {"Ni–Ni": 2.58, "Ni–Rh": 2.61, "Rh–Pt": 2.63}, "neighbours": {"Ni": "4 Ni (2 at 2.58 and 2 at 2.68 Å), 6 Rh (4 at 2.61 and 2 at 2.62 Å) and 2 Pt at 2.64 Å [cuboctahedron]", "Rh": "6 Ni (4 at 2.61 and 2 at 2.62 Å), 1 Pt at 2.63 Å and 5 Rh (4 at 2.63 and 1 at 2.66 Å) [cuboctahedron]", "Pt": "4 Rh at 2.63 Å and 8 Ni at 2.64 Å [cuboctahedron]"}, "shortest_distances_of_other_pairs_Å": {"Pt–Pt": 3.68}, "lowest_mixture_of_other_formulas": [{"formula": "Ni3Pt", "space_group": "Pm-3m", "share_of_atoms": 0.444, "formation_energy_eV_per_atom": -0.09, "structure_is_from": "the Materials Project"}, {"formula": "Rh", "share_of_atoms": 0.417}, {"formula": "Ni4Rh", "space_group": "I4/m", "share_of_atoms": 0.139, "formation_energy_eV_per_atom": -0.002, "structure_is_from": "Alexandria"}], "energy_above_that_mixture_meV_per_atom": 37}, "run_times": {"relaxation_and_ground_state": ["The learned potential PET-OMat, first guess at the structure, which DFT may not use (9 atoms): 10 s on 4 vCPUs (AMD EPYC).", "r²SCAN single point, 11 runs: from 12 s (9 atoms, 320 k-points, light settings) to 59 s (9 atoms, 320 k-points, spin-polarised, light settings) on 4 vCPUs (Intel Xeon), summing to 5.2 min.", "r²SCAN single point, 5 runs (spin-polarised): from 17 s (9 atoms, 320 k-points, light settings) to 30 s (18 atoms, 160 k-points, light settings) on 16 vCPUs, summing to 2.1 min.", "r²SCAN relaxation, 2 runs (spin-polarised): 9 s (9 atoms, 320 k-points, 6 steps) and 25 s (18 atoms, 180 k-points, 5 steps) on 16 vCPUs.", "r²SCAN single point with band energies (9 atoms, 1,029 k-points, bands at 229 k-points, spin-polarised): 24 s on 16 vCPUs (Intel Xeon).", "r²SCAN single point with density of states (9 atoms, 192 k-points, 1,536-point k-mesh for the density of states, spin-polarised): 17 s on 16 vCPUs (Intel Xeon).", "r²SCAN+SOC single point with density of states (9 atoms, 192 k-points, 1,536-point k-mesh for the density of states): 45 s on 16 vCPUs (Intel Xeon).", "Together these used 87 vCPU-minutes."]}}